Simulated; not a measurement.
{"formula": "Ga2GeSb", "space_group": "I-42d", "property": "electric field gradients and quadrupole couplings", "method": {"name": "r²SCAN+rVV10", "program": "dft", "known_error": "In our tests on 74 crystals, 83 quadrupole couplings of various elements lay typically 10% from the measured ones, and within 25% four times in five, though small ones can be far off."}, "notes": ["The gradients are for atoms at rest. Vzz is the tensor's principal value of largest size. A coupling is the size of eQVzz/h, for the isotope's tabulated quadrupole moment Q (Stone, IAEA, INDC(NDS)-0833, 2021).", "Spin–orbit coupling is left out, which can move the gradients at and beside Sb. In our tests it moved some heavy elements' by next to nothing, and Bi's in Bi₂Se₃ by over half."], "caution": "Some of these results are doubtful; see the notes after them.", "structure": {"cell": {"a": 5.89, "c": 11.739}, "sites": [["Ga", "8d", 0.2208, 0.25, 0.125], ["Ge", "4a", 0, 0, 0], ["Sb", "4b", 0, 0, 0.5]], "relaxed_in": "r²SCAN+rVV10", "starting_structure": "a calculated one from the Alexandria database"}, "values": {"sites": {"Ga": {"Vzz_1e21_V_per_m2": -3.96, "asymmetry": 0.81, "isotope": "69Ga", "quadrupole_coupling_size_MHz": 16.4, "highest_NQR_line_MHz": 9.03}, "Ge": {"Vzz_1e21_V_per_m2": -0.65, "asymmetry": 0.0, "isotope": "73Ge", "quadrupole_coupling_size_MHz": 3.07, "highest_NQR_line_MHz": 0.512}, "Sb": {"Vzz_1e21_V_per_m2": 0.14, "asymmetry": 0.0, "Vzz_axis": "along c", "isotope": "121Sb", "quadrupole_coupling_size_MHz": 1.86, "highest_NQR_line_MHz": 0.559}}}, "ground_state": {"method": "r²SCAN+rVV10", "program": "dft", "energy_above_hull_meV_per_atom": 92, "magnetic_order": "none"}, "notes_on_the_results": {"notes": ["By Löwdin's projections, Sb's p orbital along the axis of Vzz holds 1.08 electrons, and the two across it 1.08 each on average. These counts move charge from anions to cations, so they compare only between sites with like neighbours, and to about 0.03 electron. In our tests an imbalance of under 0.2 electron followed the gradient poorly.", "At Ga and Ge, a coarser mesh of k-points may change the gradient by up to a quarter, or by 0.04 × 10²¹ V/m² where it is small.", "Where the asymmetry is near 1, Vzz's sign and axis say little."]}, "run_times": {"this_property": ["r²SCAN+rVV10 single point with electric field gradients, 2 runs (8 atoms): 14 s (972 k-points) and 19 s (2,025 k-points) on 16 vCPUs (AMD EPYC).", "r²SCAN+rVV10 single point (8 atoms, 432 k-points): 42 s on 4 vCPUs (AMD EPYC).", "Together these used 12 vCPU-minutes."]}}